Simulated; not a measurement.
{"formula": "Zr2Cu", "space_group": "I4/mmm", "property": "Raman spectrum", "method": {"name": "harmonic modes at Γ, from force constants by perturbation theory in r²SCAN", "program": "The DFT code, with our own scripts for the modes and their symmetries", "known_error": "In our tests on 8 metals, half of 23 measured Raman lines were met within 2.1%, but three were 13 to 15% off."}, "notes": ["The lines' areas aren't calculated.", "The k-points can move a metal's low modes far: in our tests a denser mesh raised one by half in one metal, and made a large imaginary one real in another."], "caution": "Some of these results are doubtful; see the notes after them.", "values": {"lines_allowed_by_symmetry": 2, "strongest_line_cm-1": null, "strongest_line_percent_of_area": null, "strongest_line_efficiency_1e-9_per_cm_per_sr": null, "total_efficiency_1e-9_per_cm_per_sr": null, "lines": [{"frequency_cm-1": 157, "symmetry": "Eg", "kinetic_energy_and_motion": "Zr 100%"}, {"frequency_cm-1": 213, "symmetry": "A1g", "kinetic_energy_and_motion": "Zr 100%"}], "optical_modes_by_where_symmetry_allows_them": {"Raman": "A1g + Eg", "infrared": "A2u + Eu"}}, "structure": {"cell": {"a": 3.218, "c": 11.191}, "sites": [["Zr", "4e", 0, 0, 0.3463], ["Cu", "2a", 0, 0, 0]], "relaxed_in": "r²SCAN", "starting_structure": "a measured one from the Crystallography Open Database"}, "ground_state": {"method": "r²SCAN", "program": "dft", "energy_above_hull_meV_per_atom": 0, "magnetic_order": "none"}, "notes_on_the_results": {"notes": ["In r²SCAN the crystal has no gap, so any laser would be in resonance.", "A separate calculation of its harmonic spectrum, by frozen waves, found no imaginary mode at its own wavevectors.", "The remaining notes are on the crystal's structure and ground state.", "Learned potentials relaxed some other structures of this formula and put them higher, and DFT didn't calculate them, so one may still be lower."]}, "run_times": {"this_property": ["r²SCAN DFPT Γ-point phonons with their ground state (3 atoms, 3,456 k-points): 7.1 min on 16 vCPUs (AMD EPYC)."]}}